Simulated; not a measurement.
{"material": "amorphous Fe₈₀P₁₁Co₉", "nominal_atomic_percent": {"Co": 9.0, "Fe": 80.0, "P": 11.0}, "how_its_cells_were_made": "The learned potential PET-OMat-S 1.0 cooled 4 melts of about 100 atoms (starting temperature 1600 to 1700 K) at 18 K/ps, with its pressure corrected to DFT's, to 45% of their starting temperature, and then to 300 K in a few ps. VASP, in r²SCAN at one k-point, with collinear spin from a ferromagnetic start, then relaxed each glass's atoms and volume at 0 K. So fast a quench leaves more disorder than a real glass has, and the composition may really crystallise or unmix.", "cell": "Number 2 of 4. One cell's values scatter about the glass's.", "atoms_in_the_cell": {"Co": 9, "Fe": 80, "P": 11}, "structure": {"method": "A learned potential's quench, relaxed in r²SCAN by VASP.", "cubic_cell_side_angstrom": 10.613, "positions_angstrom": {"Co": [[4.49, 9.51, 4.63], [8.3, 2.68, 1.48], [1.62, 6.83, 4.6], [0.17, 7.94, 9.04], [6.96, 8.22, 9.02], [5.46, 6.95, 1.95], [6.28, 2.99, 2.92], [2.32, 9.13, 3.89], [6.84, 10.07, 4.91]], "Fe": [[1.8, 4.25, 0.7], [1.06, 0.45, 5.13], [0.16, 8.82, 4.99], [10.47, 2.07, 3.61], [3.78, 7.06, 3.69], [5.02, 6.91, 8.54], [3.29, 4.87, 4.76], [7.46, 1.9, 5.13], [1.58, 5.21, 6.59], [0.88, 7.53, 6.93], [1.76, 9.64, 8.78], [5.8, 0.78, 6.58], [9.06, 7.41, 7.29], [10.22, 5.95, 0.78], [5.11, 9.06, 6.91], [2.43, 9.34, 6.39], [8.07, 7.5, 1.31], [6.52, 9.23, 2.67], [2.37, 2.11, 9.59], [7.92, 0.83, 2.92], [7.95, 1.73, 9.89], [9.53, 6.07, 3.18], [8.96, 3.31, 8.21], [9.79, 4.86, 6.62], [1.58, 7.1, 0.2], [3.69, 7.21, 6.1], [1.96, 2.77, 5.39], [5.35, 3.05, 5.53], [6.53, 2.82, 7.89], [7.87, 6.1, 5.41], [1.73, 5.85, 2.5], [7.59, 5.48, 8.17], [9.17, 0.15, 5.05], [2.56, 0.93, 3.31], [6.05, 0.88, 1.1], [9.65, 0.77, 0.92], [1.71, 1.13, 7.28], [5.69, 5.25, 6.44], [8.51, 3.77, 4.0], [3.74, 2.9, 7.44], [10.61, 5.5, 8.91], [10.25, 3.93, 2.06], [6.27, 10.55, 9.03], [10.11, 2.2, 6.18], [10.34, 1.23, 8.76], [0.89, 3.32, 7.92], [3.57, 0.87, 5.61], [3.85, 0.44, 8.05], [2.61, 7.18, 8.48], [5.07, 1.95, 9.59], [7.67, 9.9, 0.38], [6.14, 3.49, 0.54], [1.3, 1.82, 1.4], [3.9, 6.09, 0.11], [8.97, 9.73, 9.04], [5.49, 8.69, 0.29], [6.0, 7.73, 4.84], [3.9, 2.06, 1.51], [8.39, 4.46, 10.3], [2.42, 4.8, 9.12], [0.31, 7.92, 2.53], [8.59, 8.38, 4.16], [7.52, 4.97, 1.95], [0.13, 10.37, 3.02], [5.32, 4.57, 8.98], [10.45, 3.14, 10.29], [1.87, 9.65, 1.45], [8.77, 7.07, 9.76], [5.73, 5.15, 3.96], [1.98, 3.43, 2.99], [10.43, 10.0, 7.09], [5.39, 0.93, 3.69], [4.19, 4.68, 2.15], [7.74, 9.38, 6.89], [0.43, 4.49, 4.47], [6.48, 6.13, 10.52], [10.3, 8.93, 0.43], [3.67, 0.11, 10.6], [4.23, 9.85, 2.21], [8.25, 0.98, 7.44]], "P": [[4.02, 2.83, 3.75], [10.11, 6.64, 5.29], [4.06, 8.98, 9.03], [3.71, 5.27, 7.35], [3.89, 3.71, 10.53], [8.91, 9.46, 2.2], [1.04, 0.33, 10.42], [7.66, 3.95, 6.21], [7.25, 6.76, 3.29], [3.24, 7.76, 1.64], [6.68, 7.29, 6.96]]}}, "density": {"method": "The volume that VASP's r²SCAN gave after the learned potential's quench.", "known_error": "Against 31 measured amorphous metals it was 3% high on average, and its root-mean-square error in a change was 9%.", "g_per_cm3": 7.42}}